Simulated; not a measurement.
{"formula": "CaCuGe2", "space_group": "Cmcm", "property": "relaxed structure and formation energy", "method": {"name": "r²SCAN", "program": "dft", "known_error": "On alloys and other crystals with few anions or none in our tests, it missed measured formation enthalpies by 0.05 eV per atom and volumes by 1.5% on average. Its competing phases and elements may have used one too. Put on one zero, their energies agreed within 0.13 meV per atom in nine of ten, but about one magnetic run in fifty ended in another state."}, "notes": ["A learned potential took the relaxation's first steps, and DFT finished it. No distortion of lower symmetry was looked for, except any that an order of spins or orbitals brings, so the crystal may be unstable against one.", "The hull is built from a list of measured and predicted phases of these elements, in the same method. Most of those were relaxed by a learned potential and then loosely by DFT, which in a few left the potential's cell as it was.", "In our tests the cohesive energies of 22 transition metals missed by 0.4 eV per atom on average, and a compound carries its elements' errors in proportion.", "The states at the Fermi level are averaged over about 0.1 eV.", "A label such as Ge1 counts that element's sites, in the structure's order.", "The formation energy is relative to fcc Ca, fcc Cu and diamond Ge.", "Our list of phases has no other structure of this formula, so none was compared."], "values": {"formation_energy_eV_per_atom": -0.448, "energy_above_hull_meV_per_atom": 21, "cohesive_energy_eV_per_atom": 3.88, "band_gap_eV": 0.0, "states_at_fermi_level_per_eV_per_atom": 0.27, "unenhanced_sommerfeld_coefficient_mJ_per_K2_per_mol_of_atoms": 0.64, "density_g_per_cm3": 5.42, "volume_Å3_per_atom": 19.05, "magnetic_order": "none", "dimensions_of_bonding": 3, "is_polar": false, "nearest_neighbours_Å": {"Cu–Ge": 2.36, "Ca–Cu": 3.15}, "neighbours": {"Ca": "4 Cu at 3.15 Å and 10 Ge (4 at 3.15, 2 at 3.25 and 4 at 3.35 Å)", "Cu": "5 Ge (1 at 2.36, 2 at 2.46 and 2 at 2.52 Å) and 4 Ca at 3.15 Å", "Ge1": "1 Cu at 2.36 Å, 2 Ge at 2.46 Å and 6 Ca (4 at 3.15 and 2 at 3.35 Å)", "Ge2": "4 Cu (2 at 2.46 and 2 at 2.52 Å), 4 Ge at 2.92 Å and 4 Ca (2 at 3.25 and 2 at 3.35 Å) [distorted cuboctahedron]"}, "lowest_mixture_of_other_formulas": [{"formula": "Ca2CuGe3", "space_group": "Fmmm", "share_of_atoms": 0.5, "formation_energy_eV_per_atom": -0.593, "structure_is_from": "Alexandria"}, {"formula": "CaCu2Ge2", "space_group": "I4/mmm", "share_of_atoms": 0.417, "formation_energy_eV_per_atom": -0.414, "structure_is_from": "the Materials Project"}, {"formula": "Ge", "share_of_atoms": 0.083}], "energy_above_that_mixture_meV_per_atom": 21}, "structure": {"cell": {"a": 4.239, "b": 17.847, "c": 4.03}, "sites": [["Ca", "4c", 0, 0.106, 0.25], ["Cu", "4c", 0, 0.328, 0.25], ["Ge", "4c", 0, 0.4603, 0.25], ["Ge", "4c", 0, 0.7514, 0.25]], "relaxed_in": "r²SCAN", "before_relaxation": {"source": "a calculated one from the Alexandria database", "space_group": "Cmcm", "cell": {"a": 4.247, "b": 17.934, "c": 4.129}, "sites": [["Ca", "4c", 0, 0.1062, 0.25], ["Cu", "4c", 0, 0.3279, 0.25], ["Ge", "4c", 0, 0.4607, 0.25], ["Ge", "4c", 0, 0.7505, 0.25]]}}, "notes_on_the_results": {"notes": ["The relaxed crystal is itself among the listed phases, one from Alexandria.", "No moments survive from a start with parallel spins."]}, "run_times": {"relaxation_and_ground_state": ["The learned potential PET-MAD, first guess at the structure, which DFT may not use (8 atoms): 8 s on 4 vCPUs (AMD EPYC).", "r²SCAN single point, 4 runs (8 atoms): from 7 s (64 k-points, spin-polarised) to 20 s (192 k-points, light settings) on 4 vCPUs, summing to 64 s.", "r²SCAN relaxation, 2 runs (8 atoms): 30 s (270 k-points, 8 steps) and 54 s (540 k-points, 6 steps) on 4 vCPUs.", "r²SCAN single point with band energies (8 atoms, 270 k-points, bands at 254 k-points): 27 s on 4 vCPUs (Intel Xeon).", "Together these used 12 vCPU-minutes."]}}